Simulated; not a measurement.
{"formula": "YScS3", "space_group": "Pnma", "property": "surface energy and band edges", "of": {"face": "(1 2 1)", "termination": "S, with 2 S at 0.79 Å beneath it as cut"}, "method": {"name": "r²SCAN on a slab, with HSE06 for the band edges that are marked so", "program": "dft", "known_error": "In our tests on ten faces, ionisation energies were on average 0.4 eV off in HSE06 and 0.8 in r²SCAN, and up to 1.1 and 1.7 too low (MgO), and seven faces' affinities 0.3 and 0.4 eV off on average, and up to 0.9 and 1.2; the surface energy is untested."}, "notes": ["The band edges are the crystal's own, and leave out the face's states in the gap.", "The cut isn't flat, but goes round some atoms.", "The cut breaks 9.4 Y–S (2.74 to 3.41 Å) and 6.3 Sc–S (2.53 to 2.57 Å) bonds per nm², for the two new faces together.", "The slab is bare and stoichiometric. A learned potential (PET-OMat) chose its cut and starting positions, from which r²SCAN relaxed it, with its middle held. A reconstruction may have been missed.", "The remaining notes are on the crystal's structure and ground state.", "The gap in r²SCAN is typically 20 to 30% too narrow, by our tests."], "values": {"surface_energy_J_per_m2": 0.81, "ionisation_energy_eV": 6.18, "electron_affinity_eV": 4.04, "ionisation_energy_hse06_eV": 6.52, "electron_affinity_hse06_eV": 3.76, "gap_at_face_eV": 1.98, "filled_surface_states_above_valence_top_eV": 0.16, "tensile_surface_stress_averaged_over_directions_N_per_m": 1.3, "outer_atoms_move_out_from_slab_middle_A": {"S": -0.11}}, "structure": {"cell": {"a": 7.006, "b": 9.522, "c": 6.385}, "sites": [["Y", "4c", 0.0998, 0.25, 0.4601], ["Sc", "4a", 0, 0, 0], ["S", "4c", 0.4518, 0.25, 0.6435], ["S", "8d", 0.1849, 0.5708, 0.6768]], "relaxed_in": "r²SCAN", "starting_structure": "a calculated one from the Materials Project", "slab": {"atoms": 120, "thickness_A": 20.1, "surface_cell": {"a": 9.48, "b": 13.44, "gamma": 93.7}}}, "ground_state": {"method": "r²SCAN", "program": "dft", "energy_above_hull_meV_per_atom": 11, "magnetic_order": "none"}, "notes_on_the_results": {"notes": ["Relaxing forms new Y–S bonds of 2.85 Å in place of severed ones.", "Another cut of this face gives 0.71 J/m²."]}, "run_times": {"this_property": ["The learned potential PET-OMat, first guess at the structure, which DFT may not use (20 atoms): 8 s on 4 vCPUs (AMD EPYC).", "The learned potential PET-OMat, screening and relaxations of candidate slabs, 3 runs (at most 128 atoms): from 73 s (1 face) to 7.5 min (13 faces) on 16 vCPUs, summing to 10 min.", "r²SCAN relaxation in a fixed cell, 8 runs (cell with vacuum): from 11 s (40 atoms, 6 k-points, 5 steps) to 76 s (120 atoms, 4 k-points, 6 steps) on 16 vCPUs (AMD EPYC), summing to 6.1 min.", "r²SCAN single point, 9 runs (cell with vacuum): from 16 s (80 atoms, 2 k-points) to 67 s (120 atoms, 6 k-points) on 16 vCPUs (AMD EPYC), summing to 4.6 min.", "r²SCAN single point, 6 runs: from 11 s (20 atoms, 36 k-points) to 40 s (40 atoms, 9 k-points, cell with vacuum) on 4 vCPUs (AMD EPYC), summing to 2.3 min.", "r²SCAN single point with band energies, 4 runs (bands at 14 k-points, cell with vacuum): from 32 s (60 atoms, 12 k-points) to 2.3 min (120 atoms, 6 k-points) on 16 vCPUs (AMD EPYC), summing to 5.9 min.", "r²SCAN single point with band energies, 2 runs (20 atoms, 24 k-points, bands at 1 k-point): 10 to 11 s each on 4 vCPUs (AMD EPYC).", "HSE06 single point with band energies (20 atoms, 24 k-points, bands at 2 k-points): 53 s on 16 vCPUs (Intel Xeon).", "HSE06 single point, 4 runs (cell with vacuum): from 32 s (40 atoms, 4 k-points) to 1.9 min (80 atoms, 2 k-points) on 16 vCPUs (AMD EPYC), summing to 4.8 min.", "Together these used 8.9 vCPU-hours.", "These runs were for 4 cuts of its faces together."]}}